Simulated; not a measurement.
{"film": "amorphous InGaZnO₄ (cooled at 3 K/ps)", "defect": "one added H", "method": "Plane-wave PAW DFT in VASP 6.6.1, with the potentials In_d, Ga_d_GW, Zn, O and H, at 450 eV, in a periodic amorphous cell of about 72 metal atoms, made self-consistent at the one k-point (¼, ¼, ¼). Each run begins with a rough one in PBEsol, which in a charged cell gives a BRMIX warning, as it starts from neutral atoms. Every run is a single point at a structure that r²SCAN relaxed in our DFT code, in a cell that a learned potential had quenched. A defect's structure is a minimum from a search about one site. It needn't be the lowest there, nor its charge the stable one. The cell has one defect for about 100 O, and a uniform background cancels any charge. Its O are matched to the perfect film's by the least movement, which also names any vacant site, and a distance from the defect is from the nearest of that site and its H. r²SCAN and LAK are meta-GGAs, and HSE06 is a screened hybrid. A shift is a core electron's binding energy, as XPS sees it, less its element's mean in the perfect cell. An initial-state shift has no hole, and is that of the depth of r²SCAN's 1s level, for the metals too. A shift with the hole comes from the cost in total energy of taking an electron from one atom's O 1s, In 3d, Ga 2p or Zn 2p shell and out of the cell, while the valence electrons relax, without spin, and the atoms and the other core electrons are held. That cost less the 1s level's depth is set against its mean over eight O, or two atoms of that metal, drawn at random from the perfect cell, and the difference is added to the initial-state shift. A defect's cell is aligned with the perfect one on the levels of the half of the atoms that lie furthest from the defect. The atoms described are any hydroxyl's O, the nearest metal to any H on metal and, where electrons are trapped, the nearby metal or pair of metals whose spheres gain most s electrons in r²SCAN. Beside an H, those must also match the metals that hold the electrons in our DFT code. If that leaves no O or no metal, the most changed one is added, which is that within 4 Å whose 1s level the defect moves most, up or down. In, Ga and Zn count as bonded to O within 2.65, 2.35 and 2.5 Å, and to H within 2.45, 2.2 and 2.25, and H to O within 1.3.", "film's_making": "The film is modelled by 8 cubic, periodic and stoichiometric cells of 168 atoms, with no surface and no hydrogen of their own. A learned potential cooled each from a melt, at 3 K/ps from 1,900 to 700 K, at no pressure. r²SCAN relaxed the cells to zero pressure, though a cube keeps a shear stress of about 1 GPa, and aged them: it put a vacancy (neutral, and +2) or a proton at each O, or a hydride beside each metal atom, relaxed, undid that and relaxed again, and kept any form that was over 0.04 eV lower with no O–O or metal–metal bond. A wider search can still find lower ones. A sputtered or ALD film isn't made so, and its structure may differ.", "known_errors": "An initial-state shift can have the wrong sign beside a defect: in our first 450 or so defects, r²SCAN's hole added 0.4 to 1.0 eV at a hydroxyl, and took 0.3 to 1.0 eV from a metal with trapped electrons, 0.2 ± 0.1 from a hydride's metal and 0.1 ± 0.2 from an O beside a vacancy. Beside a charged defect that was alone, with no free carriers, the shifts would be roughly 0.2 eV higher for each positive charge and lower for each negative one, which can be 100% of them, and that isn't added. The few drawn atoms leave the zero of the shifts with a hole unsure by about 0.04 eV, or 8% of a shift of 0.5 eV. In five defects' cells, a cutoff of 600 eV or four k-points moved r²SCAN's shifts by at most 0.01 eV, or 2% of their mean size. Between gases, such shifts were within about 5% of those of PySCF with all electrons, though each metal had only two or three gases. No larger cell was tried, and no second code has repeated a film.", "lab_check": "Against hydroxyls' measured O 1s shifts in eight crystalline hydroxides and oxyhydroxides, r²SCAN's were 14% (0.16 eV) off on average, mostly too small, which passes our bar of 25%. LAK's and HSE06's were 12% off. In amorphous InGaZnO₄, ZnGa₂O₄ and ZnAl₂O₄, seven separations of O 1s from a metal's line, less the same in that metal's own oxide, were 92% (0.23 eV) off in r²SCAN, which misses that bar, though the sources themselves scatter by 0.1 to 0.3 eV. The shifts of metal–metal bonds in GaSe and InSe had the right sign and were 33% too small, but are too few for a test. No shift at a vacancy or a hydride was checked.", "series": "XPS shifts: added H atoms in amorphous InGaZnO₄ (cooled at 3 K/ps)", "cell": {"name": "cell 8, site 156", "atoms_with_no_defect": "In24 Ga24 Zn24 O96", "side_Å": 12.8, "film's_density_g/cm³": 5.88}, "charge": "−1", "hydrogen_is": "a hydroxyl", "atoms_within_4_Å_of_the_defect_or_described_below,_by_their_numbers_in_this_cell,_xyz_in_Å": "H 168: 0.00 0.00 0.00; O 131: 0.83 0.52 -0.15; O 135: -1.18 -1.35 0.35; In 5: 1.46 0.16 1.97; In 9: -0.69 0.38 -2.37; In 21: 0.39 -2.58 -0.47; O 83: 1.77 -1.73 1.00; Zn 69: 2.62 -0.36 -0.84; Zn 52: -1.92 1.95 -0.73; O 123: -0.40 -0.29 2.80; O 85: -0.93 -1.83 -2.21; Zn 62: -1.71 -1.55 2.19; Zn 70: 1.44 2.61 -1.33; O 156: 2.05 -1.95 -1.88; O 98: -0.43 2.69 -2.03; In 19: -2.79 -1.96 -0.81; O 108: 1.05 3.38 0.43; O 118: 1.07 0.42 -3.53; O 124: 3.24 1.24 1.39; O 103: 3.13 1.41 -1.54; O 116: -1.99 3.28 0.67", "about_this_form": ["A wider search in r²SCAN has since found a lower form at this site and charge.", "In r²SCAN this form's highest filled level lies over the conduction edge or within 0.3 eV of it, so in a larger cell the band may take its electrons.", "Its H is bonded as at charge +1, and metals nearby trap the two further electrons. Except in Ga-rich films with no In, such forms nearly always lie over their site's form at +1 in HSE06, even with the Fermi level at the conduction edge.", "The film doesn't go back once this defect is undone, so its changes include a lasting rearrangement."], "atoms": [{"line": "O 1s of atom 131", "is": "a hydroxyl's O", "neighbours_(and_how_many_O_each_metal_has)": "Zn at 2.11 Å (5 O), In at 2.24 Å (6 O), Zn at 2.48 Å (5 O); H at 0.988 Å", "from_the_defect_Å": 0.99, "in_the_perfect_film": "Zn at 1.98 Å (4 O), Zn at 2.02 Å (5 O), In at 2.11 Å (6 O), In at 2.16 Å (6 O)", "moved_from_there_Å": 0.6, "initial-state_shift_in_r²SCAN_eV": 0.19, "of_which_the_change_from_the_perfect_film_eV": 0.77, "shift_with_the_hole_eV": {"r²SCAN": 0.46, "LAK": 0.55, "HSE06": 0.38}}, {"line": "In 3d of atom 9", "is": "a metal with a share of the trapped electrons", "neighbours": "O at 2.11, 2.21, 2.23 and 2.35 Å; nearest metal Zn at 2.58 Å", "from_the_defect_Å": 2.5, "in_the_perfect_film": "O at 2.09, 2.10, 2.16, 2.22, 2.24 and 2.29 Å; nearest metal Zn at 2.95 Å", "moved_from_there_Å": 0.34, "s_electrons_gained_in_r²SCAN": 0.17, "initial-state_shift_in_r²SCAN_eV": 0.02, "of_which_the_change_from_the_perfect_film_eV": 0.55, "shift_with_the_hole_eV": {"r²SCAN": -0.79, "LAK": -0.81, "HSE06": -0.96}}], "other_atoms_within_4_Å": {"columns": "the atom (and its neighbours), its distance from the defect in Å, its initial-state shift in r²SCAN, and the change in that from the perfect film, in eV", "rows": ["O 135 (In2Zn) 1.82 -0.38 0.37", "In 5 (6 O) 2.45 -0.11 -0.27", "In 21 (6 O) 2.65 0.12 -0.25", "O 83 (In2GaZn, was In2Ga) 2.67 -0.24 -0.09", "Zn 69 (5 O, was 4 O) 2.77 0.26 0.38", "Zn 52 (3 O, was 4 O) 2.83 0.79 0.87", "O 123 (In2Zn) 2.85 -0.58 -0.34", "O 85 (In3Ga) 3.02 0.27 -0.12", "Zn 62 (3 O, was 4 O) 3.18 -0.07 -0.04", "Zn 70 (5 O) 3.26 -0.20 -0.19", "O 156 (In3Zn) 3.40 0.15 0.30", "O 98 (InGaZn2) 3.40 -0.22 -0.12", "In 19 (5 O) 3.51 0.03 0.16", "O 108 (GaZn2, was InGaZn2) 3.56 -0.51 -0.49", "O 118 (In3) 3.71 -0.36 0.15", "O 124 (InGaZn) 3.74 -0.11 0.11", "O 103 (GaZn3) 3.76 0.11 0.39", "O 116 (InGaZn2) 3.90 0.16 0.17"]}, "initial-state_shifts_in_r²SCAN_of_the_cell's_95_O_other_than_a_hydroxyl's": {"mean_change_from_the_perfect_film_of_the_11_within_4_Å_eV": 0.03, "greatest_eV": {"here": 0.9, "at_the_same_sites_in_the_perfect_film": 0.76}, "number_over_+0.8_eV": {"here": 2, "at_the_same_sites_in_the_perfect_film": 0}}, "rough_addition_to_the_shifts_beside_the_defect_if_it_were_alone,_with_no_background_or_free_carriers,_as_a_point_charge_in_the_film's_calculated_static_permittivity_eV": -0.2, "mean_seconds_for_one_hole_on_16_vCPUs,_with_the_last_two_starting_from_r²SCAN's_orbitals": {"the start in PBEsol": 266, "r²SCAN": 472, "LAK": 588, "HSE06": 3238}, "run_times": ["r²SCAN ground state, with core levels and field gradients, in VASP, 2 runs (168 to 169 atoms): 707 to 799 s each on 16 vCPUs (AMD EPYC).", "single points with a core hole in r²SCAN, then LAK, then HSE06, in VASP, 2 runs (169 atoms): 4,111 to 5,022 s each on 16 vCPUs (AMD EPYC).", "LAK ground state, with core levels and field gradients, in VASP (169 atoms): 675 s on 16 vCPUs (Intel Xeon).", "HSE06 ground state, with core levels and field gradients, in VASP (169 atoms): 4,077 s on 16 vCPUs (AMD EPYC)."]}